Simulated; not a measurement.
{"formula": "NbBr5", "space_group": "P-1", "property": "relaxed structure and ground state", "method": {"name": "revPBE+D3", "program": "dft", "in_general": "The crystal is relaxed with density functional theory in a plane-wave PAW code, using revPBE+D3, with spin. That is revPBE, a GGA functional, with the D3(BJ) correction for dispersion forces. DFT starts from a learned potential's guess (PET-MAD or PET-OMat) where that lies near the starting structure, and from the starting structure too where the guess goes far. A few collinear magnetic orders are tried wherever a moment survives, and the relaxation keeps the starting symmetry unless such an order lowers it. All this is at 0 K, for perfectly ordered crystals, without zero-point energy, spin–orbit coupling or a Hubbard U."}, "structure": {"cell": {"a": 6.428, "b": 7.029, "c": 9.569, "alpha": 108.98, "beta": 90.86, "gamma": 116.07}, "sites": [["Nb", "2i", 0.1084, 0.223, 0.2239], ["Br", "2i", 0.0758, 0.8113, 0.5592], ["Br", "2i", 0.1247, 0.6135, 0.8524], ["Br", "2i", 0.2519, 0.189, 0.9537], ["Br", "2i", 0.3132, 0.0024, 0.2472], ["Br", "2i", 0.4611, 0.5888, 0.3367]], "relaxed_in": "revPBE+D3", "starting_structure": "a measured one from the Crystallography Open Database", "before_relaxation": {"space_group": "P-1", "cell": {"a": 6.461, "b": 7.031, "c": 9.584, "alpha": 108.84, "beta": 90.89, "gamma": 116.16}, "sites": [["Nb", "2i", 0.1066, 0.2225, 0.2237], ["Br", "2i", 0.0778, 0.815, 0.5637], ["Br", "2i", 0.1233, 0.6183, 0.8526], ["Br", "2i", 0.2479, 0.1873, 0.9552], ["Br", "2i", 0.3074, 0.0057, 0.2482], ["Br", "2i", 0.4542, 0.5844, 0.3336]]}}, "values": {"volume_Å3_per_atom": 30.07, "density_g_per_cm3": 4.53, "formation_energy_eV_per_atom": -0.808, "band_gap_eV": 1.51, "least_direct_gap_eV": 1.58, "magnetic_order": "none"}, "measured": ["Measured at 215 K: a = 6.461 Å, b = 7.031 Å, c = 9.584 Å, α = 108.84°, β = 90.89° and γ = 116.16° (Tragl and Meyer, Zeitschrift für Kristallographie - New Crystal Structures 222, 161, 2007; COD 8102968). The relaxed volume is 0.7% smaller. In the measured cell, the relaxed fractional coordinates put every atom within 0.06 Å of its measured place."], "notes_on_the_results": {"notes": ["Relaxed NbBr₅: space group P-1, 12 atoms in the primitive cell, 30.07 Å³ per atom, 4.53 g/cm³", "Neighbours: Nb has 6 Br at 2.43 to 2.73 Å [NbBr₆ octahedron, uneven bonds, angles 80 to 102°]. Br1 has 1 Nb at 2.43 Å. Br2 has 1 Nb at 2.47 Å. Br3 has 2 Nb at 2.72 and 2.73 Å (100° apart). Br4 has 1 Nb at 2.49 Å. Br5 has 1 Nb at 2.43 Å.", "The strongest bonds, judged by their lengths, form separate Nb₂Br₁₀ groups, and the shortest contact between those is Br–Br at 3.67 Å.", "Formation energy: −0.808 eV per atom, from bcc Nb (space group Im-3m) and solid Br₂ (space group Cmce).", "Magnetism: no moments survive from a start with parallel spins.", "Band gap (revPBE+D3): 1.51 eV, indirect, from a point near k = (−0.13, 0.12, 0.04) to a point near k = (0.27, 0.19, −0.34). The least direct gap is 1.58 eV, at a point near k = (0.17, −0.12, 0). Here k is in the reciprocal axes of the conventional cell."]}, "run_times": {"this_calculation": ["revPBE+D3 single point (12 atoms, 24 k-points, spin-polarised): 14 s on 4 vCPUs (AMD EPYC).", "revPBE+D3 relaxation (12 atoms, 24 k-points, 8 steps): 19 s on 4 vCPUs (AMD EPYC).", "revPBE+D3 relaxation (12 atoms, 120 k-points, 2 steps): 10 s on 16 vCPUs (Intel Xeon).", "revPBE+D3 single point with band energies (12 atoms, 32 k-points, bands at 132 k-points): 7 s on 16 vCPUs (AMD EPYC).", "revPBE+D3 single point with band energies, 2 runs (12 atoms, 32 k-points): 9 s (bands at 31 k-points) and 9 s (bands at 30 k-points) on 4 vCPUs (AMD EPYC).", "s-dftd3, D3 dispersion energies at several volumes (12 atoms): 1 s on 4 vCPUs (Intel Xeon).", "Together these used 8.0 vCPU-minutes."]}}